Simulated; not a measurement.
{"formula": "Sr2ZnIrO6", "space_group": "P-1", "property": "orbital make-up of the electronic states", "method": {"name": "r²SCAN, with Löwdin's projections of the states", "program": "our DFT code", "known_error": "In our tests on 61 crystals, our DFT code and VASP agreed within 0.05 eV on a centre and 1 point on a share nine times in ten, but another choice of orbitals often changes a share by 10 to 60% of itself, and typically moves a centre by 0.1 eV, or by 0.3 for an early metal's d and 0.7 for a metal's p."}, "notes": ["Our DFT code projects the states on free atoms' orbitals, made orthogonal by Löwdin's method, and our own script averages over energy, so counts and shares are approximate.", "A shell's centre is the mean energy of the middle 80% of its filled states, over all its element's atoms, and its marks are the means around their 10% and 90% points. Its count includes its share of the bonds, so a formally empty shell has one too.", "What a shell has below the lowest energy that is counted, as in the 2s bands of N, O and F, is left out, so its count can be short.", "In our tests against measurement (in arXiv:1505.05245 and arXiv:2007.11150), r²SCAN put the d states of Zn and Cd 1.6 to 3.2 eV too high.", "Energies are from the valence-band top, and states are counted down to −12 eV, or −17 for Zn 3d. A shell may have gaps between its marks, so its centre is a mean and needn't be a level. Weight in a distant band can pull a mark far out, and the centre too.", "The shares of the highest filled and the lowest empty state are means over any states that are degenerate with them. Those within 0.3 eV can differ, since a flatter band nearby can outweigh that state.", "The rest of the states lies in shells that aren't named, such as most elements' outer s, or in no orbital, as between the atoms. Most metals' empty p shells aren't projected on, so their neighbours' counts and shares take in part of that weight.", "The empty d shell of Sr is projected on for the shares, and not for the counts.", "The d shell of Sr is wide enough to take in part of the neighbours' states, so its weight in the filled states can be too high.", "These states are calculated without spin–orbit coupling, which would split Ir 5d.", "The remaining notes are on the crystal's structure and ground state.", "The magnetic orders were compared without spin–orbit coupling, which is strong on Ir, and can change which is lowest.", "r²SCAN can choose the wrong magnetic order, or give one to a crystal that really has none."], "caution": "The crystal's structure or ground state is in some doubt; see the notes after the results.", "values": {"filled_shells": {"Zn 3d": {"electrons_per_atom": 9.9, "centre_eV": -5.03, "lower_mark_eV": -6.3, "upper_mark_eV": -2.7}, "Ir 5d": {"electrons_per_atom": 6.0, "centre_eV": -5.23, "lower_mark_eV": -7.1, "upper_mark_eV": -0.5}, "O 2p": {"electrons_per_atom": 5.1, "centre_eV": -2.97, "lower_mark_eV": -6.4, "upper_mark_eV": -1.0}}, "shares_within_0.3_eV_of_the_valence_band_top_percent": {"O 2p": 61, "Ir 5d": 33, "Sr 4d": 2, "Zn 3d": 1, "the rest": 3}, "shares_within_0.3_eV_of_the_conduction_band_bottom_percent": {"Ir 5d": 50, "O 2p": 43, "Sr 4d": 4, "the rest": 3}, "shares_of_the_highest_filled_state_percent": {"O 2p": 61, "Ir 5d": 32, "Sr 4d": 3, "Zn 3d": 2, "the rest": 2}, "shares_of_the_lowest_empty_state_percent": {"Ir 5d": 52, "O 2p": 36, "Sr 4d": 6, "Zn 3d": 2, "the rest": 4}}, "structure": {"cell": {"a": 5.549, "b": 5.554, "c": 5.59, "alpha": 60.51, "beta": 60.4, "gamma": 89.93}, "sites": [["Sr", "2i", 0.2484, 0.7484, 0.5006], ["Zn", "1a", 0, 0, 0], ["Ir", "1e", 0.5, 0.5, 0], ["O", "2i", 0.2172, 0.3005, 0.9987], ["O", "2i", 0.2474, 0.2741, 0.481], ["O", "2i", 0.3113, 0.7948, 0.9765]], "relaxed_in": "r²SCAN", "starting_structure": "a calculated one from the Alexandria database"}, "ground_state": {"method": "r²SCAN", "program": "our DFT code", "energy_above_hull_meV_per_atom": 0, "magnetic_order": "antiferromagnetic"}, "notes_on_the_results": {"notes": ["The remaining notes are on the crystal's structure and ground state.", "The crystal's relaxation began in space group C2/m with 10 atoms in the primitive cell, and didn't keep that symmetry.", "Without a U, the gap in r²SCAN of a compound with moments on an open d shell can be several times too narrow."]}, "run_times": {"this_property": ["Our DFT code, r²SCAN single point with density of states, 2 runs (20 atoms, 144 k-points, 700-point k-mesh for the density of states, spin-polarised): 2.5 to 2.6 min each on 16 vCPUs (AMD EPYC).", "Of these, the runs added for the analysis of the shells (methods run: r²SCAN) used 41 vCPU-minutes.", "Of these, the runs added for the analysis of the band edges (methods run: r²SCAN) used 41 vCPU-minutes.", "A calculation may also rest on runs that weren't added for it."]}}